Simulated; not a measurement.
{"material": "amorphous La₀.₇Ca₀.₃O₁.₃₅ on GaN", "family": "amorphous insulators on GaN and silicon carbide", "design": {"channel": "GaN", "host": "La", "guest": "Ca", "share": 0.3, "nitrogen": 0}, "what": "one periodic stack of amorphous La₀.₇Ca₀.₃O₁.₃₅ and GaN(0001), with two interfaces", "formula": "Ca13Ga120La30H18N120O67", "method": "Quenched from the melt with the learned potential PET-MAD, and partly relaxed in r²SCAN with the channel's inner planes held. The barriers use this stack's line-up, HSE06 edges for the channel, and dielectric-dependent PBE0 edges for the vibrating glass. The channel is two mirrored halves, whose backs are capped with hydrogen and face each other across a gap.", "check_against_measurements": {"summary": "Barriers for holes were compared with 18 photoemission values from three groups, mostly of simple oxides on GaN. A change of insulator within one group's values was 0.63 eV off, against 1.03 eV for predicting no change, but among the metal oxides alone it was hardly better than predicting no change. Barriers for electrons failed the same check (1.6 eV off, no better than no change), and oxynitrides, the interface's own dipole and the other properties are unchecked.", "properties": {"barrier for holes": {"bar": "missed, with an error in a change of 0.63 eV, where 0.5 was allowed and predicting no change gives 1.03", "least_change_taken_as_resolved": "0.65 eV"}}, "failed": {"barrier for electrons": "an error in a change of 1.63 eV, against a bar of 0.50 and 1.60 for predicting no change"}}, "known_limit": "Against 12 measured cases on GaN and SiC, ten of this method's conduction edges were within about 0.8 eV, as often high as low. MgO's was about 3 eV too low, and that of an oxide of Al and Ti 1.5 eV too high. So a change in the barrier for electrons between insulators was no better than predicting none.", "caveats": ["By our own rule, a cell is partly crystallised if its cations' strongest Bragg peak is over half a perfect crystal's. Glassy ones have 0.15 to 0.4 of it, and some lie between.", "The hybrid's gaps of these glasses can miss those of real films by about 2 eV either way. Silica's is 9.9 eV against a measured 8.9 (Afanas'ev and Stesmans, 2000), and MgO's barriers on GaN are 2.3 eV for holes and 0.1 for electrons, against a measured 1.2 and 2.8 (Supardan and colleagues, 2019)."], "against_photoemission": "This very pair wasn't compared. In the check's La₂O₃ on GaN, the barrier for holes is 0.97 eV below one group's measured value. This design may miss by another amount.", "quench_ps": 13.8, "partly_crystallised": false, "strongest_bragg_peak_of_the_cations": 0.219, "barriers_ev": {"electrons": 1.792, "holes": -0.007}, "r2scan_gap_at_one_k_point_ev": 1.77, "largest_force_left_ev_angstrom": 0.142, "structure_from_learned_potential": {"lattice_angstrom": [[9.567, 5.524, 0.0], [-9.567, 5.524, 0.0], [0.0, 0.0, 49.213]], "sites_fractional": [["Ga", 0.9987, 0.4968, 0.5721], ["Ga", 0.17, 0.8345, 0.571], ["Ga", 0.0001, 0.9954, 0.5716], ["Ga", 0.1681, 0.3329, 0.5725], ["Ga", 0.3333, 0.6708, 0.5718], ["Ga", 0.3323, 0.1722, 0.57], ["Ga", 0.4996, 0.5018, 0.5615], ["Ga", 0.6615, 0.8252, 0.573], ["Ga", 0.5032, 0.001, 0.5722], ["Ga", 0.6695, 0.3373, 0.5608], ["Ga", 0.8294, 0.6613, 0.5701], ["Ga", 0.8382, 0.1642, 0.5617], ["N", 0.1636, 0.6633, 0.5578], ["N", 0.3389, 0.0056, 0.5579], ["N", 0.1631, 0.1661, 0.5572], ["N", 0.3316, 0.501, 0.5575], ["N", 0.5015, 0.8357, 0.5578], ["N", 0.502, 0.3352, 0.5549], ["N", 0.6678, 0.6672, 0.5556], ["N", 0.8291, 0.9922, 0.5579], ["N", 0.67, 0.1683, 0.5569], ["N", 0.8378, 0.5004, 0.5557], ["N", 0.9982, 0.8286, 0.5575], ["N", 0.003, 0.3338, 0.5567], ["Ga", 0.1665, 0.6669, 0.5181], ["Ga", 0.3336, 0.0, 0.518], ["Ga", 0.1654, 0.1665, 0.5178], ["Ga", 0.3303, 0.5005, 0.5169], ["Ga", 0.5001, 0.8332, 0.5182], ["Ga", 0.4978, 0.3318, 0.5148], ["Ga", 0.6692, 0.6692, 0.5162], ["Ga", 0.833, 0.9956, 0.517], ["Ga", 0.6649, 0.1641, 0.5155], ["Ga", 0.8373, 0.5033, 0.5161], ["Ga", 0.0009, 0.8332, 0.5179], ["Ga", 0.003, 0.3363, 0.5167], ["N", 0.0, 0.5, 0.5043], ["N", 0.1667, 0.8333, 0.5043], ["N", 0.0, 0.0, 0.5043], ["N", 0.1667, 0.3333, 0.5043], ["N", 0.3333, 0.6667, 0.5043], ["N", 0.3333, 0.1667, 0.5043], ["N", 0.5, 0.5, 0.5043], ["N", 0.6667, 0.8333, 0.5043], ["N", 0.5, 0.0, 0.5043], ["N", 0.6667, 0.3333, 0.5043], ["N", 0.8333, 0.6667, 0.5043], ["N", 0.8333, 0.1667, 0.5043], ["Ga", 0.0, 0.5, 0.4646], ["Ga", 0.1667, 0.8333, 0.4646], ["Ga", 0.0, 0.0, 0.4646], ["Ga", 0.1667, 0.3333, 0.4646], ["Ga", 0.3333, 0.6667, 0.4646], ["Ga", 0.3333, 0.1667, 0.4646], ["Ga", 0.5, 0.5, 0.4646], ["Ga", 0.6667, 0.8333, 0.4646], ["Ga", 0.5, 0.0, 0.4646], ["Ga", 0.6667, 0.3333, 0.4646], ["Ga", 0.8333, 0.6667, 0.4646], ["Ga", 0.8333, 0.1667, 0.4646], ["N", 0.1667, 0.6667, 0.4516], ["N", 0.3333, 1.0, 0.4516], ["N", 0.1667, 0.1667, 0.4516], ["N", 0.3333, 0.5, 0.4516], ["N", 0.5, 0.8333, 0.4516], ["N", 0.5, 0.3333, 0.4516], ["N", 0.6667, 0.6667, 0.4516], ["N", 0.8333, 1.0, 0.4516], ["N", 0.6667, 0.1667, 0.4516], ["N", 0.8333, 0.5, 0.4516], ["N", 0.0, 0.8333, 0.4516], ["N", 1.0, 0.3333, 0.4516], ["Ga", 0.1667, 0.6667, 0.4118], ["Ga", 0.3333, 1.0, 0.4118], ["Ga", 0.1667, 0.1667, 0.4118], ["Ga", 0.3333, 0.5, 0.4118], ["Ga", 0.5, 0.8333, 0.4118], ["Ga", 0.5, 0.3333, 0.4118], ["Ga", 0.6667, 0.6667, 0.4118], ["Ga", 0.8333, 1.0, 0.4118], ["Ga", 0.6667, 0.1667, 0.4118], ["Ga", 0.8333, 0.5, 0.4118], ["Ga", 0.0, 0.8333, 0.4118], ["Ga", 1.0, 0.3333, 0.4118], ["N", 0.0, 0.5, 0.3988], ["N", 0.1667, 0.8333, 0.3988], ["N", 0.0, 0.0, 0.3988], ["N", 0.1667, 0.3333, 0.3988], ["N", 0.3333, 0.6667, 0.3988], ["N", 0.3333, 0.1667, 0.3988], ["N", 0.5, 0.5, 0.3988], ["N", 0.6667, 0.8333, 0.3988], ["N", 0.5, 0.0, 0.3988], ["N", 0.6667, 0.3333, 0.3988], ["N", 0.8333, 0.6667, 0.3988], ["N", 0.8333, 0.1667, 0.3988], ["Ga", 0.0, 0.5, 0.359], ["Ga", 0.1667, 0.8333, 0.359], ["Ga", 0.0, 0.0, 0.359], ["Ga", 0.1667, 0.3333, 0.359], ["Ga", 0.3333, 0.6667, 0.359], ["Ga", 0.3333, 0.1667, 0.359], ["Ga", 0.5, 0.5, 0.359], ["Ga", 0.6667, 0.8333, 0.359], ["Ga", 0.5, 0.0, 0.359], ["Ga", 0.6667, 0.3333, 0.359], ["Ga", 0.8333, 0.6667, 0.359], ["Ga", 0.8333, 0.1667, 0.359], ["N", 0.1667, 0.6667, 0.346], ["N", 0.3333, 1.0, 0.346], ["N", 0.1667, 0.1667, 0.346], ["N", 0.3333, 0.5, 0.346], ["N", 0.5, 0.8333, 0.346], ["N", 0.5, 0.3333, 0.346], ["N", 0.6667, 0.6667, 0.346], ["N", 0.8333, 1.0, 0.346], ["N", 0.6667, 0.1667, 0.346], ["N", 0.8333, 0.5, 0.346], ["N", 0.0, 0.8333, 0.346], ["N", 1.0, 0.3333, 0.346], ["H", 0.3333, 1.0, 0.3253], ["H", 0.1667, 0.1667, 0.3253], ["H", 0.3333, 0.5, 0.3253], ["H", 0.5, 0.8333, 0.3253], ["H", 0.6667, 0.6667, 0.3253], ["H", 0.6667, 0.1667, 0.3253], ["H", 0.8333, 0.5, 0.3253], ["H", 0.0, 0.8333, 0.3253], ["H", 1.0, 0.3333, 0.3253], ["Ga", 0.0002, 0.4937, 0.9988], ["Ga", 0.182, 0.8251, 0.0003], ["Ga", 0.0033, 0.0001, 0.0067], ["Ga", 0.173, 0.3416, 0.9975], ["Ga", 0.3321, 0.6825, 0.0011], ["Ga", 0.324, 0.1576, 0.9971], ["Ga", 0.5107, 0.5021, 0.9959], ["Ga", 0.6635, 0.8285, 0.9982], ["Ga", 0.5046, 0.0066, 0.9991], ["Ga", 0.6614, 0.3275, 0.0093], ["Ga", 0.8385, 0.6711, 0.9978], ["Ga", 0.8368, 0.1644, 0.0014], ["N", 0.1567, 0.6543, 0.0157], ["N", 0.3352, 0.0011, 0.0128], ["N", 0.1678, 0.1721, 0.0126], ["N", 0.3431, 0.5111, 0.0098], ["N", 0.5046, 0.8403, 0.013], ["N", 0.4918, 0.3273, 0.0121], ["N", 0.671, 0.6663, 0.0121], ["N", 0.8319, 0.9926, 0.0134], ["N", 0.6716, 0.1661, 0.0151], ["N", 0.8323, 0.4984, 0.0119], ["N", 0.0111, 0.8337, 0.0113], ["N", 0.0043, 0.3321, 0.0129], ["Ga", 0.1656, 0.6649, 0.0541], ["Ga", 0.334, 0.0007, 0.0524], ["Ga", 0.1687, 0.1696, 0.053], ["Ga", 0.3351, 0.502, 0.0513], ["Ga", 0.501, 0.8344, 0.0526], ["Ga", 0.4959, 0.333, 0.053], ["Ga", 0.6667, 0.6664, 0.0518], ["Ga", 0.8313, 0.9983, 0.0535], ["Ga", 0.6668, 0.1641, 0.0544], ["Ga", 0.8363, 0.5024, 0.0531], ["Ga", 0.0015, 0.8315, 0.0529], ["Ga", 0.0015, 0.334, 0.0524], ["N", 0.0, 0.5, 0.0658], ["N", 0.1667, 0.8333, 0.0658], ["N", 0.0, 0.0, 0.0658], ["N", 0.1667, 0.3333, 0.0658], ["N", 0.3333, 0.6667, 0.0658], ["N", 0.3333, 0.1667, 0.0658], ["N", 0.5, 0.5, 0.0658], ["N", 0.6667, 0.8333, 0.0658], ["N", 0.5, 0.0, 0.0658], ["N", 0.6667, 0.3333, 0.0658], ["N", 0.8333, 0.6667, 0.0658], ["N", 0.8333, 0.1667, 0.0658], ["Ga", 0.0, 0.5, 0.1055], ["Ga", 0.1667, 0.8333, 0.1055], ["Ga", 0.0, 0.0, 0.1055], ["Ga", 0.1667, 0.3333, 0.1055], ["Ga", 0.3333, 0.6667, 0.1055], ["Ga", 0.3333, 0.1667, 0.1055], ["Ga", 0.5, 0.5, 0.1055], ["Ga", 0.6667, 0.8333, 0.1055], ["Ga", 0.5, 0.0, 0.1055], ["Ga", 0.6667, 0.3333, 0.1055], ["Ga", 0.8333, 0.6667, 0.1055], ["Ga", 0.8333, 0.1667, 0.1055], ["N", 0.1667, 0.6667, 0.1186], ["N", 0.3333, 1.0, 0.1186], ["N", 0.1667, 0.1667, 0.1186], ["N", 0.3333, 0.5, 0.1186], ["N", 0.5, 0.8333, 0.1186], ["N", 0.5, 0.3333, 0.1186], ["N", 0.6667, 0.6667, 0.1186], ["N", 0.8333, 1.0, 0.1186], ["N", 0.6667, 0.1667, 0.1186], ["N", 0.8333, 0.5, 0.1186], ["N", 0.0, 0.8333, 0.1186], ["N", 1.0, 0.3333, 0.1186], ["Ga", 0.1667, 0.6667, 0.1583], ["Ga", 0.3333, 1.0, 0.1583], ["Ga", 0.1667, 0.1667, 0.1583], ["Ga", 0.3333, 0.5, 0.1583], ["Ga", 0.5, 0.8333, 0.1583], ["Ga", 0.5, 0.3333, 0.1583], ["Ga", 0.6667, 0.6667, 0.1583], ["Ga", 0.8333, 1.0, 0.1583], ["Ga", 0.6667, 0.1667, 0.1583], ["Ga", 0.8333, 0.5, 0.1583], ["Ga", 0.0, 0.8333, 0.1583], ["Ga", 1.0, 0.3333, 0.1583], ["N", 0.0, 0.5, 0.1713], ["N", 0.1667, 0.8333, 0.1713], ["N", 0.0, 0.0, 0.1713], ["N", 0.1667, 0.3333, 0.1713], ["N", 0.3333, 0.6667, 0.1713], ["N", 0.3333, 0.1667, 0.1713], ["N", 0.5, 0.5, 0.1713], ["N", 0.6667, 0.8333, 0.1713], ["N", 0.5, 0.0, 0.1713], ["N", 0.6667, 0.3333, 0.1713], ["N", 0.8333, 0.6667, 0.1713], ["N", 0.8333, 0.1667, 0.1713], ["Ga", 0.0, 0.5, 0.2111], ["Ga", 0.1667, 0.8333, 0.2111], ["Ga", 0.0, 0.0, 0.2111], ["Ga", 0.1667, 0.3333, 0.2111], ["Ga", 0.3333, 0.6667, 0.2111], ["Ga", 0.3333, 0.1667, 0.2111], ["Ga", 0.5, 0.5, 0.2111], ["Ga", 0.6667, 0.8333, 0.2111], ["Ga", 0.5, 0.0, 0.2111], ["Ga", 0.6667, 0.3333, 0.2111], ["Ga", 0.8333, 0.6667, 0.2111], ["Ga", 0.8333, 0.1667, 0.2111], ["N", 0.1667, 0.6667, 0.2241], ["N", 0.3333, 1.0, 0.2241], ["N", 0.1667, 0.1667, 0.2241], ["N", 0.3333, 0.5, 0.2241], ["N", 0.5, 0.8333, 0.2241], ["N", 0.5, 0.3333, 0.2241], ["N", 0.6667, 0.6667, 0.2241], ["N", 0.8333, 1.0, 0.2241], ["N", 0.6667, 0.1667, 0.2241], ["N", 0.8333, 0.5, 0.2241], ["N", 0.0, 0.8333, 0.2241], ["N", 1.0, 0.3333, 0.2241], ["H", 0.3333, 1.0, 0.2448], ["H", 0.1667, 0.1667, 0.2448], ["H", 0.3333, 0.5, 0.2448], ["H", 0.5, 0.8333, 0.2448], ["H", 0.6667, 0.6667, 0.2448], ["H", 0.6667, 0.1667, 0.2448], ["H", 0.8333, 0.5, 0.2448], ["H", 0.0, 0.8333, 0.2448], ["H", 1.0, 0.3333, 0.2448], ["O", 0.538, 0.0665, 0.9639], ["O", 0.549, 0.4798, 0.9597], ["La", 0.8028, 0.6509, 0.8644], ["Ca", 0.4834, 0.919, 0.8235], ["La", 0.8494, 0.3569, 0.7574], ["La", 0.7709, 0.2556, 0.6283], ["O", 0.7801, 0.5206, 0.7637], ["O", 0.5998, 0.474, 0.7115], ["Ca", 0.451, 0.5863, 0.8242], ["Ca", 0.0201, 0.1038, 0.7442], ["La", 0.352, 0.06, 0.6315], ["O", 0.2341, 0.8388, 0.7398], ["O", 0.346, 0.3585, 0.8407], ["O", 0.9673, 0.4399, 0.7181], ["O", 0.9636, 0.4586, 0.6083], ["La", 0.7714, 0.4378, 0.946], ["O", 0.3524, 0.5253, 0.9053], ["O", 0.1608, 0.3522, 0.6087], ["O", 0.4667, 0.3138, 0.7823], ["La", 0.873, 0.0, 0.8692], ["La", 0.0017, 0.741, 0.7594], ["O", 0.1515, 0.8149, 0.9181], ["O", 0.4398, 0.0173, 0.67], ["Ca", 0.92, 0.2524, 0.6904], ["Ca", 0.706, 0.6953, 0.9334], ["Ca", 0.5101, 0.8311, 0.6337], ["O", 0.1474, 0.3609, 0.6714], ["O", 0.9958, 0.6068, 0.8586], ["O", 0.0747, 0.5761, 0.7711], ["O", 0.9764, 0.7628, 0.8059], ["O", 0.8483, 0.1091, 0.7709], ["O", 0.9213, 0.2296, 0.8637], ["La", 0.3764, 0.0728, 0.7603], ["La", 0.2141, 0.6311, 0.9331], ["Ca", 0.1277, 0.9647, 0.823], ["O", 0.6352, 0.7728, 0.6082], ["O", 0.4948, 0.9517, 0.779], ["O", 0.7741, 0.3357, 0.6693], ["La", 0.1682, 0.5386, 0.639], ["Ca", 0.0889, 0.9937, 0.9141], ["O", 0.1475, 0.22, 0.9003], ["O", 0.7627, 0.5309, 0.9069], ["O", 0.1904, 0.3596, 0.9602], ["O", 0.458, 0.3394, 0.6605], ["O", 0.3378, 1.0, 0.841], ["La", 0.5901, 0.5547, 0.6337], ["La", 0.9886, 0.2588, 0.9314], ["O", 0.3362, 0.123, 0.717], ["O", 0.9922, 0.0558, 0.8241], ["La", 0.3518, 0.3347, 0.9314], ["O", 0.2839, 0.7832, 0.9721], ["O", 0.0659, 0.4686, 0.9019], ["O", 0.6973, 0.9451, 0.8316], ["La", 0.2414, 0.2957, 0.793], ["La", 0.4253, 0.223, 0.8621], ["O", 0.6746, 0.6382, 0.8215], ["La", 0.9799, 0.7809, 0.6334], ["O", 0.3294, 0.6836, 0.6082], ["O", 0.8513, 0.6691, 0.9611], ["O", 0.1543, 0.0456, 0.775], ["La", 0.2501, 0.5717, 0.7463], ["La", 0.0716, 0.5635, 0.8169], ["La", 0.3762, 0.4469, 0.6907], ["O", 0.3445, 0.6994, 0.8453], ["Ca", 0.6803, 0.4346, 0.8079], ["O", 0.1433, 0.9926, 0.6576], ["O", 0.789, 0.6124, 0.6055], ["O", 0.3621, 0.2322, 0.6047], ["La", 0.1769, 0.3853, 0.869], ["La", 0.5522, 0.2451, 0.695], ["La", 0.8091, 0.8605, 0.8013], ["O", 0.6385, 0.8131, 0.9613], ["O", 0.1767, 0.3354, 0.7472], ["O", 0.8807, 0.0147, 0.9171], ["La", 0.2126, 0.8969, 0.6954], ["O", 0.8506, 0.3737, 0.8077], ["O", 0.36, 0.1451, 0.9048], ["O", 0.654, 0.378, 0.8532], ["O", 0.028, 0.8915, 0.8703], ["O", 0.4187, 0.8477, 0.9095], ["O", 0.7759, 0.6763, 0.6631], ["O", 0.1852, 0.8545, 0.6075], ["O", 0.1201, 0.385, 0.8191], ["La", 0.2013, 0.8092, 0.8751], ["O", 0.8771, 0.1593, 0.6456], ["O", 0.7673, 0.2515, 0.918], ["O", 0.2779, 0.1283, 0.9608], ["O", 0.7607, 0.7912, 0.7548], ["Ca", 0.8888, 0.1921, 0.8167], ["O", 0.9951, 0.985, 0.6081], ["La", 0.838, 0.3722, 0.8781], ["La", 0.655, 0.9957, 0.9351], ["Ca", 0.8943, 0.5557, 0.6903], ["O", 0.9611, 0.7737, 0.7123], ["O", 0.5459, 0.0367, 0.6086], ["Ca", 0.3495, 0.9916, 0.9382], ["La", 0.5751, 0.5353, 0.7548], ["O", 0.0882, 0.6809, 0.6633], ["O", 0.9973, 0.4863, 0.9611], ["O", 0.4679, 0.6402, 0.7234], ["O", 0.6355, 0.1678, 0.7345], ["O", 0.4421, 0.6175, 0.6571], ["O", 0.8345, 0.145, 0.9654], ["Ca", 0.4803, 0.7247, 0.8835], ["La", 0.6494, 0.974, 0.7468], ["O", 0.8491, 0.0265, 0.7107], ["La", 0.7666, 0.7852, 0.7039], ["La", 0.0943, 0.1706, 0.6393], ["O", 0.6981, 0.7611, 0.8861], ["O", 0.3852, 0.546, 0.7815]]}, "structure_after_r2scan": {"lattice_angstrom": [[9.567, 5.524, 0.0], [-9.567, 5.524, 0.0], [0.0, 0.0, 49.213]], "sites_fractional": [["Ga", 0.997, 0.4964, 0.5724], ["Ga", 0.1697, 0.837, 0.5719], ["Ga", 0.0006, 0.9971, 0.5719], ["Ga", 0.1676, 0.3329, 0.5732], ["Ga", 0.3324, 0.6714, 0.5726], ["Ga", 0.3408, 0.1779, 0.57], ["Ga", 0.4999, 0.5012, 0.5632], ["Ga", 0.6608, 0.8252, 0.5732], ["Ga", 0.5008, 0.0018, 0.5731], ["Ga", 0.6681, 0.3391, 0.5625], ["Ga", 0.8279, 0.6607, 0.5704], ["Ga", 0.8377, 0.1659, 0.563], ["N", 0.1629, 0.6649, 0.5582], ["N", 0.3386, 0.0066, 0.5579], ["N", 0.1671, 0.1676, 0.5579], ["N", 0.3318, 0.5016, 0.558], ["N", 0.5002, 0.8367, 0.5581], ["N", 0.5043, 0.3386, 0.5533], ["N", 0.6671, 0.6676, 0.5557], ["N", 0.8291, 0.9943, 0.5579], ["N", 0.669, 0.1695, 0.5574], ["N", 0.8374, 0.5007, 0.5557], ["N", 0.9973, 0.8296, 0.5577], ["N", 0.0034, 0.3342, 0.5568], ["Ga", 0.1662, 0.6671, 0.5187], ["Ga", 0.3337, 0.0002, 0.5184], ["Ga", 0.1661, 0.1668, 0.5184], ["Ga", 0.3308, 0.5006, 0.5176], ["Ga", 0.4998, 0.8335, 0.5187], ["Ga", 0.4987, 0.3327, 0.5146], ["Ga", 0.6686, 0.6686, 0.5166], ["Ga", 0.8327, 0.9962, 0.5175], ["Ga", 0.6648, 0.1646, 0.5163], ["Ga", 0.8367, 0.5027, 0.5165], ["Ga", 0.0005, 0.833, 0.5183], ["Ga", 0.0029, 0.3361, 0.5172], ["N", 0.0, 0.5, 0.5043], ["N", 0.1667, 0.8333, 0.5043], ["N", 0.0, 0.0, 0.5043], ["N", 0.1667, 0.3333, 0.5043], ["N", 0.3333, 0.6667, 0.5043], ["N", 0.3333, 0.1667, 0.5043], ["N", 0.5, 0.5, 0.5043], ["N", 0.6667, 0.8333, 0.5043], ["N", 0.5, 0.0, 0.5043], ["N", 0.6667, 0.3333, 0.5043], ["N", 0.8333, 0.6667, 0.5043], ["N", 0.8333, 0.1667, 0.5043], ["Ga", 0.0, 0.5, 0.4646], ["Ga", 0.1667, 0.8333, 0.4646], ["Ga", 0.0, 0.0, 0.4646], ["Ga", 0.1667, 0.3333, 0.4646], ["Ga", 0.3333, 0.6667, 0.4646], ["Ga", 0.3333, 0.1667, 0.4646], ["Ga", 0.5, 0.5, 0.4646], ["Ga", 0.6667, 0.8333, 0.4646], ["Ga", 0.5, 0.0, 0.4646], ["Ga", 0.6667, 0.3333, 0.4646], ["Ga", 0.8333, 0.6667, 0.4646], ["Ga", 0.8333, 0.1667, 0.4646], ["N", 0.1667, 0.6667, 0.4516], ["N", 0.3333, 1.0, 0.4516], ["N", 0.1667, 0.1667, 0.4516], ["N", 0.3333, 0.5, 0.4516], ["N", 0.5, 0.8333, 0.4516], ["N", 0.5, 0.3333, 0.4516], ["N", 0.6667, 0.6667, 0.4516], ["N", 0.8333, 1.0, 0.4516], ["N", 0.6667, 0.1667, 0.4516], ["N", 0.8333, 0.5, 0.4516], ["N", 0.0, 0.8333, 0.4516], ["N", 1.0, 0.3333, 0.4516], ["Ga", 0.1667, 0.6667, 0.4118], ["Ga", 0.3333, 1.0, 0.4118], ["Ga", 0.1667, 0.1667, 0.4118], ["Ga", 0.3333, 0.5, 0.4118], ["Ga", 0.5, 0.8333, 0.4118], ["Ga", 0.5, 0.3333, 0.4118], ["Ga", 0.6667, 0.6667, 0.4118], ["Ga", 0.8333, 1.0, 0.4118], ["Ga", 0.6667, 0.1667, 0.4118], ["Ga", 0.8333, 0.5, 0.4118], ["Ga", 0.0, 0.8333, 0.4118], ["Ga", 1.0, 0.3333, 0.4118], ["N", 0.0, 0.5, 0.3988], ["N", 0.1667, 0.8333, 0.3988], ["N", 0.0, 0.0, 0.3988], ["N", 0.1667, 0.3333, 0.3988], ["N", 0.3333, 0.6667, 0.3988], ["N", 0.3333, 0.1667, 0.3988], ["N", 0.5, 0.5, 0.3988], ["N", 0.6667, 0.8333, 0.3988], ["N", 0.5, 0.0, 0.3988], ["N", 0.6667, 0.3333, 0.3988], ["N", 0.8333, 0.6667, 0.3988], ["N", 0.8333, 0.1667, 0.3988], ["Ga", 0.0, 0.5, 0.359], ["Ga", 0.1667, 0.8333, 0.359], ["Ga", 0.0, 0.0, 0.359], ["Ga", 0.1667, 0.3333, 0.359], ["Ga", 0.3333, 0.6667, 0.359], ["Ga", 0.3333, 0.1667, 0.359], ["Ga", 0.5, 0.5, 0.359], ["Ga", 0.6667, 0.8333, 0.359], ["Ga", 0.5, 0.0, 0.359], ["Ga", 0.6667, 0.3333, 0.359], ["Ga", 0.8333, 0.6667, 0.359], ["Ga", 0.8333, 0.1667, 0.359], ["N", 0.1667, 0.6667, 0.346], ["N", 0.3333, 1.0, 0.346], ["N", 0.1667, 0.1667, 0.346], ["N", 0.3333, 0.5, 0.346], ["N", 0.5, 0.8333, 0.346], ["N", 0.5, 0.3333, 0.346], ["N", 0.6667, 0.6667, 0.346], ["N", 0.8333, 1.0, 0.346], ["N", 0.6667, 0.1667, 0.346], ["N", 0.8333, 0.5, 0.346], ["N", 0.0, 0.8333, 0.346], ["N", 1.0, 0.3333, 0.346], ["H", 0.3333, 1.0, 0.3253], ["H", 0.1667, 0.1667, 0.3253], ["H", 0.3333, 0.5, 0.3253], ["H", 0.5, 0.8333, 0.3253], ["H", 0.6667, 0.6667, 0.3253], ["H", 0.6667, 0.1667, 0.3253], ["H", 0.8333, 0.5, 0.3253], ["H", 0.0, 0.8333, 0.3253], ["H", 1.0, 0.3333, 0.3253], ["Ga", 0.9975, 0.4932, 0.9987], ["Ga", 0.1802, 0.8245, 1.0], ["Ga", 0.0029, 0.0008, 0.0057], ["Ga", 0.1698, 0.341, 0.9977], ["Ga", 0.3304, 0.6826, 0.0007], ["Ga", 0.3227, 0.158, 0.9969], ["Ga", 0.5068, 0.5018, 0.9965], ["Ga", 0.661, 0.8285, 0.999], ["Ga", 0.5008, 0.0064, 0.999], ["Ga", 0.6592, 0.326, 0.0087], ["Ga", 0.8351, 0.6702, 0.9979], ["Ga", 0.8353, 0.1642, 0.0016], ["N", 0.155, 0.6539, 0.0157], ["N", 0.3321, 0.0005, 0.0131], ["N", 0.1663, 0.1724, 0.0129], ["N", 0.3404, 0.5109, 0.0103], ["N", 0.5018, 0.8407, 0.0134], ["N", 0.4907, 0.3272, 0.0125], ["N", 0.6684, 0.6657, 0.0127], ["N", 0.8315, 0.9922, 0.0137], ["N", 0.6698, 0.1655, 0.0153], ["N", 0.8297, 0.4977, 0.0123], ["N", 0.0093, 0.8336, 0.0113], ["N", 0.0023, 0.3321, 0.0133], ["Ga", 0.1653, 0.6648, 0.0538], ["Ga", 0.3335, 0.0006, 0.0522], ["Ga", 0.1682, 0.1695, 0.0527], ["Ga", 0.3347, 0.5023, 0.051], ["Ga", 0.5004, 0.8345, 0.0525], ["Ga", 0.4956, 0.3328, 0.0527], ["Ga", 0.6664, 0.6663, 0.0518], ["Ga", 0.8315, 0.9982, 0.0532], ["Ga", 0.6667, 0.1642, 0.0541], ["Ga", 0.8358, 0.5021, 0.0527], ["Ga", 0.0016, 0.8318, 0.0524], ["Ga", 0.0014, 0.3342, 0.0523], ["N", 0.0, 0.5, 0.0658], ["N", 0.1667, 0.8333, 0.0658], ["N", 0.0, 0.0, 0.0658], ["N", 0.1667, 0.3333, 0.0658], ["N", 0.3333, 0.6667, 0.0658], ["N", 0.3333, 0.1667, 0.0658], ["N", 0.5, 0.5, 0.0658], ["N", 0.6667, 0.8333, 0.0658], ["N", 0.5, 0.0, 0.0658], ["N", 0.6667, 0.3333, 0.0658], ["N", 0.8333, 0.6667, 0.0658], ["N", 0.8333, 0.1667, 0.0658], ["Ga", 0.0, 0.5, 0.1055], ["Ga", 0.1667, 0.8333, 0.1055], ["Ga", 0.0, 0.0, 0.1055], ["Ga", 0.1667, 0.3333, 0.1055], ["Ga", 0.3333, 0.6667, 0.1055], ["Ga", 0.3333, 0.1667, 0.1055], ["Ga", 0.5, 0.5, 0.1055], ["Ga", 0.6667, 0.8333, 0.1055], ["Ga", 0.5, 0.0, 0.1055], ["Ga", 0.6667, 0.3333, 0.1055], ["Ga", 0.8333, 0.6667, 0.1055], ["Ga", 0.8333, 0.1667, 0.1055], ["N", 0.1667, 0.6667, 0.1186], ["N", 0.3333, 1.0, 0.1186], ["N", 0.1667, 0.1667, 0.1186], ["N", 0.3333, 0.5, 0.1186], ["N", 0.5, 0.8333, 0.1186], ["N", 0.5, 0.3333, 0.1186], ["N", 0.6667, 0.6667, 0.1186], ["N", 0.8333, 1.0, 0.1186], ["N", 0.6667, 0.1667, 0.1186], ["N", 0.8333, 0.5, 0.1186], ["N", 0.0, 0.8333, 0.1186], ["N", 1.0, 0.3333, 0.1186], ["Ga", 0.1667, 0.6667, 0.1583], ["Ga", 0.3333, 1.0, 0.1583], ["Ga", 0.1667, 0.1667, 0.1583], ["Ga", 0.3333, 0.5, 0.1583], ["Ga", 0.5, 0.8333, 0.1583], ["Ga", 0.5, 0.3333, 0.1583], ["Ga", 0.6667, 0.6667, 0.1583], ["Ga", 0.8333, 1.0, 0.1583], ["Ga", 0.6667, 0.1667, 0.1583], ["Ga", 0.8333, 0.5, 0.1583], ["Ga", 0.0, 0.8333, 0.1583], ["Ga", 1.0, 0.3333, 0.1583], ["N", 0.0, 0.5, 0.1713], ["N", 0.1667, 0.8333, 0.1713], ["N", 0.0, 0.0, 0.1713], ["N", 0.1667, 0.3333, 0.1713], ["N", 0.3333, 0.6667, 0.1713], ["N", 0.3333, 0.1667, 0.1713], ["N", 0.5, 0.5, 0.1713], ["N", 0.6667, 0.8333, 0.1713], ["N", 0.5, 0.0, 0.1713], ["N", 0.6667, 0.3333, 0.1713], ["N", 0.8333, 0.6667, 0.1713], ["N", 0.8333, 0.1667, 0.1713], ["Ga", 0.0, 0.5, 0.2111], ["Ga", 0.1667, 0.8333, 0.2111], ["Ga", 0.0, 0.0, 0.2111], ["Ga", 0.1667, 0.3333, 0.2111], ["Ga", 0.3333, 0.6667, 0.2111], ["Ga", 0.3333, 0.1667, 0.2111], ["Ga", 0.5, 0.5, 0.2111], ["Ga", 0.6667, 0.8333, 0.2111], ["Ga", 0.5, 0.0, 0.2111], ["Ga", 0.6667, 0.3333, 0.2111], ["Ga", 0.8333, 0.6667, 0.2111], ["Ga", 0.8333, 0.1667, 0.2111], ["N", 0.1667, 0.6667, 0.2241], ["N", 0.3333, 1.0, 0.2241], ["N", 0.1667, 0.1667, 0.2241], ["N", 0.3333, 0.5, 0.2241], ["N", 0.5, 0.8333, 0.2241], ["N", 0.5, 0.3333, 0.2241], ["N", 0.6667, 0.6667, 0.2241], ["N", 0.8333, 1.0, 0.2241], ["N", 0.6667, 0.1667, 0.2241], ["N", 0.8333, 0.5, 0.2241], ["N", 0.0, 0.8333, 0.2241], ["N", 1.0, 0.3333, 0.2241], ["H", 0.3333, 1.0, 0.2448], ["H", 0.1667, 0.1667, 0.2448], ["H", 0.3333, 0.5, 0.2448], ["H", 0.5, 0.8333, 0.2448], ["H", 0.6667, 0.6667, 0.2448], ["H", 0.6667, 0.1667, 0.2448], ["H", 0.8333, 0.5, 0.2448], ["H", 0.0, 0.8333, 0.2448], ["H", 1.0, 0.3333, 0.2448], ["O", 0.5314, 0.0739, 0.9646], ["O", 0.5386, 0.4778, 0.9607], ["La", 0.7524, 0.6324, 0.8638], ["Ca", 0.4332, 0.8991, 0.8252], ["La", 0.8255, 0.3503, 0.7588], ["La", 0.7496, 0.2579, 0.6298], ["O", 0.7505, 0.5106, 0.7641], ["O", 0.5777, 0.4777, 0.711], ["Ca", 0.4143, 0.5832, 0.8239], ["Ca", 0.9754, 0.0817, 0.7468], ["La", 0.3439, 0.0763, 0.6336], ["O", 0.2079, 0.8339, 0.7402], ["O", 0.3164, 0.3554, 0.8415], ["O", 0.956, 0.4444, 0.7195], ["O", 0.9554, 0.4518, 0.6082], ["La", 0.7603, 0.4365, 0.946], ["O", 0.3325, 0.5326, 0.9058], ["O", 0.1558, 0.3431, 0.6095], ["O", 0.4367, 0.3062, 0.782], ["La", 0.8347, 0.9842, 0.8711], ["La", 0.9701, 0.7356, 0.7603], ["O", 0.1441, 0.8237, 0.919], ["O", 0.4255, 0.0243, 0.6708], ["Ca", 0.8989, 0.2508, 0.6924], ["Ca", 0.6905, 0.6906, 0.9342], ["Ca", 0.5052, 0.8314, 0.6339], ["O", 0.1259, 0.3617, 0.6715], ["O", 0.9442, 0.5934, 0.8578], ["O", 0.0455, 0.5755, 0.7726], ["O", 0.9297, 0.7606, 0.8062], ["O", 0.807, 0.0886, 0.7737], ["O", 0.893, 0.2203, 0.8649], ["La", 0.3493, 0.068, 0.7621], ["La", 0.2106, 0.6385, 0.9317], ["Ca", 0.0854, 0.9578, 0.8233], ["O", 0.6267, 0.7689, 0.6079], ["O", 0.4657, 0.9495, 0.7815], ["O", 0.7601, 0.337, 0.6708], ["La", 0.1539, 0.538, 0.6394], ["Ca", 0.0734, 0.9998, 0.9144], ["O", 0.1372, 0.2276, 0.9016], ["O", 0.7337, 0.5194, 0.9074], ["O", 0.1823, 0.3603, 0.9607], ["O", 0.4404, 0.3283, 0.66], ["O", 0.292, 0.9808, 0.8422], ["La", 0.5805, 0.5468, 0.6342], ["La", 0.9775, 0.2658, 0.9313], ["O", 0.318, 0.1214, 0.718], ["O", 0.9317, 0.0275, 0.826], ["La", 0.3425, 0.3414, 0.9306], ["O", 0.2837, 0.7827, 0.9725], ["O", 0.045, 0.4804, 0.9011], ["O", 0.6146, 0.8702, 0.8389], ["La", 0.2149, 0.2939, 0.7919], ["La", 0.3892, 0.2121, 0.8612], ["O", 0.628, 0.6114, 0.8199], ["La", 0.972, 0.7819, 0.6339], ["O", 0.3207, 0.6826, 0.6088], ["O", 0.8428, 0.6702, 0.9616], ["O", 0.128, 0.0417, 0.777], ["La", 0.206, 0.5574, 0.7449], ["La", 0.0437, 0.5553, 0.8179], ["La", 0.3601, 0.4456, 0.6905], ["O", 0.2848, 0.6755, 0.8467], ["Ca", 0.6471, 0.4203, 0.8077], ["O", 0.1264, 0.9955, 0.6581], ["O", 0.7819, 0.6051, 0.6053], ["O", 0.4079, 0.2586, 0.6029], ["La", 0.1548, 0.3893, 0.8693], ["La", 0.536, 0.2449, 0.6972], ["La", 0.758, 0.8387, 0.8025], ["O", 0.6273, 0.8095, 0.9628], ["O", 0.1195, 0.3157, 0.7497], ["O", 0.867, 0.0167, 0.9184], ["La", 0.1944, 0.8988, 0.697], ["O", 0.8205, 0.3622, 0.8085], ["O", 0.3513, 0.1568, 0.9052], ["O", 0.6193, 0.3677, 0.8539], ["O", 0.9942, 0.8859, 0.8721], ["O", 0.42, 0.8527, 0.9118], ["O", 0.7664, 0.6717, 0.6628], ["O", 0.1814, 0.8653, 0.608], ["O", 0.0907, 0.3766, 0.8195], ["La", 0.1475, 0.7879, 0.8751], ["O", 0.8495, 0.1526, 0.6467], ["O", 0.7524, 0.2497, 0.9197], ["O", 0.2714, 0.1294, 0.9614], ["O", 0.7312, 0.7843, 0.7543], ["Ca", 0.8689, 0.1912, 0.8174], ["O", 0.9856, 0.9882, 0.6081], ["La", 0.806, 0.3621, 0.8781], ["La", 0.645, 0.9919, 0.936], ["Ca", 0.8802, 0.5576, 0.6908], ["O", 0.9398, 0.7758, 0.7128], ["O", 0.5367, 0.0371, 0.6095], ["Ca", 0.3472, 0.0013, 0.936], ["La", 0.5459, 0.5318, 0.7554], ["O", 0.0719, 0.6773, 0.6632], ["O", 0.9895, 0.4845, 0.9616], ["O", 0.4265, 0.6229, 0.7233], ["O", 0.6158, 0.1663, 0.7357], ["O", 0.4437, 0.6206, 0.6576], ["O", 0.8312, 0.1419, 0.966], ["Ca", 0.4648, 0.7331, 0.8813], ["La", 0.6143, 0.9632, 0.7479], ["O", 0.8164, 0.019, 0.7117], ["La", 0.7409, 0.7784, 0.7035], ["La", 0.0629, 0.163, 0.6413], ["O", 0.6706, 0.7499, 0.8901], ["O", 0.3523, 0.5387, 0.7807]]}, "definitions": "The barrier for holes is the channel's valence edge less the insulator's, and that for electrons is the insulator's conduction edge less the channel's. By our own rule, the glass's valence edge passes over one filled level for every 20 anions, which in oxides usually puts it 0.2 to 0.7 eV under the highest, and with nitrogen can put it further. Its conduction edge passes over up to as many empty levels that are spread over fewer than ten atoms.", "run_times": ["r²SCAN and HSE06 on the channel's crystal (4 atoms): 11 s on 16 vCPUs (Intel Xeon).", "melt, quench and vibrations of the glass with PET-MAD, 6 runs (94 atoms): 1,163 to 2,725 s each on 4 vCPUs (AMD EPYC, Intel Xeon).", "r²SCAN relaxation of the glass in the DFT code, 6 runs (94 atoms): 136 to 873 s each on 16 vCPUs (AMD EPYC, Intel Xeon).", "levels of the glass in the DFT code, once with HSE06 and twice with dielectric-dependent PBE0, 6 runs (94 atoms): 455 to 808 s each on 16 vCPUs (AMD EPYC, Intel Xeon).", "melt and quench of the insulator on the channel with PET-MAD, 10 runs (278 atoms): 1,250 to 2,015 s each on 16 vCPUs (AMD EPYC).", "r²SCAN relaxation of the stack in the DFT code, 10 runs (368 atoms): 431 to 1,624 s each on 16 vCPUs (AMD EPYC, Intel Xeon)."]}